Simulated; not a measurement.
{"formula": "C9H16N2O6", "space_group": "Cc", "property": "Bader charges", "method": {"name": "r²SCAN+rVV10, with Bader's analysis of the density", "program": "our DFT code", "known_error": "In our tests on over 100 crystals, our DFT code's and VASP's mean charges of an element differed by 0.01 e in the median, and by about 0.3 e at most, in perchlorates, where our DFT code's match a calculation with all the electrons."}, "notes": ["Sites are numbered by element in the order of the structure's list, and are given only where an element's atoms differ by 0.05 e or more.", "A Bader charge is not an oxidation state: in a salt it's usually smaller, and in an alloy it also counts how the atoms share the space.", "Our own script averages the atoms' charges, and gives any maximum of the density on a bond between two like atoms of a non-metal or metalloid to those atoms.", "The remaining notes are on the crystal's structure and ground state.", "The gap in r²SCAN+rVV10 is typically 20 to 30% too narrow, by our tests."], "caution": "The crystal's structure or ground state is in some doubt; see the notes after the results.", "values": {"mean_charges_e": {"C": 0.57, "H": 0.25, "O": -1.26, "N": -0.78}, "charges_of_unlike_sites_e": {"C1": 1.65, "C2": 0.01, "C3": 1.7, "C4": 0.03, "C5": 0.03, "C6": 0.03, "C7": 0.01, "C8": 0.03, "C9": 1.67, "H1": 0.03, "H2": 0.01, "H3": 0.46, "H4": 0.01, "H5": 0.66, "H6": 0.53, "H7": 0.66, "H8": 0.06, "H9": 0.02, "H10": 0.03, "H11": 0.0, "H12": 0.41, "H13": 0.51, "H14": 0.04, "H15": 0.03, "H16": 0.49, "N1": -0.83, "N2": -0.73}, "mean_basin_volumes_Å3": {"C": 6.7, "H": 4.6, "O": 17.1, "N": 13.8}}, "structure": {"cell": {"a": 5.044, "b": 17.925, "c": 11.905, "beta": 93.26}, "sites": [["C", "4a", 0, 0.0713, 0], ["C", "4a", 0.0157, 0.2981, 0.253], ["C", "4a", 0.0085, 0.4028, 0.1197], ["C", "4a", 0.1434, 0.2609, 0.3593], ["C", "4a", 0.1776, 0.365, 0.2132], ["C", "4a", 0.2144, 0.3179, 0.4508], ["C", "4a", 0.2559, 0.4188, 0.309], ["C", "4a", 0.3971, 0.3772, 0.4074], ["C", "4a", 0.4532, 0.2974, 0.8984], ["H", "4a", 0.0752, 0.1498, 0.8775], ["H", "4a", 0.0336, 0.3449, 0.4769], ["H", "4a", 0.1342, 0.3739, 0.6611], ["H", "4a", 0.0762, 0.4439, 0.3399], ["H", "4a", 0.1619, 0.3161, 0.996], ["H", "4a", 0.2423, 0.0997, 0.3186], ["H", "4a", 0.2436, -0.008, 0.0366], ["H", "4a", 0.3229, 0.2322, 0.3352], ["H", "4a", 0.3062, 0.2899, 0.5245], ["H", "4a", 0.3573, 0.3435, 0.1767], ["H", "4a", 0.3163, 0.1825, 0.7702], ["H", "4a", 0.3121, 0.1418, 0.1446], ["H", "4a", 0.4052, 0.0336, 0.2453], ["H", "4a", 0.3804, 0.4633, 0.278], ["H", "4a", 0.4917, 0.2432, 0.6856], ["H", "4a", 0.5709, 0.0883, 0.3432], ["O", "4a", -0.0123, 0.3729, 0.0235], ["O", "4a", 0.1659, 0.0204, 0.9666], ["O", "4a", 0.2894, 0.2727, 0.9711], ["O", "4a", 0.3821, 0.0389, 0.6422], ["O", "4a", 0.4463, 0.3617, 0.8618], ["O", "4a", 0.4445, 0.4217, 0.5986], ["N", "4a", 0.419, 0.0861, 0.2821], ["N", "4a", 0.4709, 0.1436, 0.2011]], "relaxed_in": "r²SCAN+rVV10", "starting_structure": "a measured one from the Crystallography Open Database"}, "ground_state": {"method": "r²SCAN+rVV10", "program": "our DFT code", "energy_above_hull_meV_per_atom": 141, "magnetic_order": "none"}, "notes_on_the_results": {"notes": ["The remaining notes are on the crystal's structure and ground state.", "Its volume ends 6% smaller and its cell's a ends 7% shorter than in the measured structure from which it began. The calculation leaves out thermal and zero-point expansion."]}, "run_times": {"this_property": ["Our DFT code, r²SCAN+rVV10 single point with Bader charges (66 atoms, 96 k-points): 49 s on 16 vCPUs (AMD EPYC)."]}}